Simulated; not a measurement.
{"formula": "Sr2TiO4", "space_group": "I4/mmm", "property": "barrier to an ion's migration", "of": {"ion": "Sr", "charge": 2, "mechanism": "vacancy", "path": "the easiest"}, "method": {"name": "r²SCAN in a supercell, on paths from nudged elastic bands in the learned potential PET-MAD", "program": "The DFT code, with UPET 0.3.1 and ASE 3.30 for the paths", "known_error": "For doubly charged ions in crystals without moments we have compared only four barriers with measurements, which plain r²SCAN missed by 0.1 to 0.3 eV, three of them too low."}, "notes": ["The barrier is the least energy, above the lowest form of one isolated vacancy, at which the hops that were found join into an endless path. The energy to make the vacancy, its binding to other defects, and zero-point motion are left out.", "The supercell has 63 atoms and repeats every 10.4 Å, with the crystal's lattice held. The vacancy is made by removing Sr²⁺, against a uniform background charge, so no polaron goes with it.", "The potential's own values and the size corrections come from structures that the learned potential PET-MAD relaxed and DFT didn't. The potential was trained on r²SCAN, and has no notion of charge.", "Each energy has its own size correction, for the strain between the defect and its periodic copies, which the potential finds in a cell of 252 atoms. By a sum over point charges, the charge's interaction with its copies makes the barrier too high by about 0.9 eV divided by the static permittivity, which wasn't calculated.", "The limiting hop is that of DFT's path, and needn't be the one that sets the potential's own barrier.", "Fixed settings of the search for hops, unless a run says otherwise: BFGS relaxes the defect's forms to 0.015 eV/Å or for 150 steps, whichever comes first. A band starts with 5 to 9 images between its ends, and has springs of 1 eV/Å² and the improved tangent. FIRE moves it to 0.3 eV/Å or for 25 steps, and then, with its top image climbing and looser limits for the others, to 0.04 eV/Å or for 80 steps. A band that passes a resting place is split there. A top image that hasn't settled is then moved on its own, by BFGS. A hop is given up if its ends relax to other places, if over 0.12 eV/Å is left on its top image, or if an atom jumps over 2.2 Å between images. In a larger cell BFGS relaxes each form and saddle to 0.01 eV/Å or for 110 steps, with a saddle kept from moving along its band. Any band still running 120 minutes into the search is stopped, and so is any relaxation at 180 minutes.", "Fixed settings of DFT's correction of a hop: it takes up to 10 quasi-Newton steps, which start from the potential's force constants and move no atom over 0.2 Å. They end once the next is predicted to change the energy by under 0.02 eV, or 0.06 after the last that is allowed, and that change is added. A saddle whose first forces reach 0.15 eV/Å (rms) is also tested by a step off it, if any step is left.", "The remaining notes are on the crystal's structure and ground state.", "The gap in r²SCAN is typically 20 to 30% too narrow, by our tests."], "caution": "Some of these results are doubtful; see the notes after them.", "structure": {"cell": {"a": 3.889, "c": 12.584}, "sites": [["Sr", "4e", 0, 0, 0.3547], ["Ti", "2a", 0, 0, 0], ["O", "4c", 0, 0.5, 0], ["O", "4e", 0, 0, 0.1579]], "relaxed_in": "r²SCAN", "starting_structure": "a measured one from the Crystallography Open Database"}, "values": {"barrier_eV": 1.81, "path_crosses_the_crystal": "in the ab plane", "hops_calculated_in_DFT": [{"between": "two Sr sites", "length_Å": 3.89, "direction": "along a", "saddle_above_the_lowest_form_eV": 1.81}, {"between": "two Sr sites", "length_Å": 3.81, "saddle_above_the_lowest_form_eV": 1.84}], "neighbours_of_the_moving_ion": {"at_the_limiting_saddle": "5 O at 2.34 to 2.54 Å and 2 Ti at 3.20 Å", "nearest_other_atom_there": "Sr at 3.04 Å", "nearest_O_there_had_they_not_moved": "2.01 to 2.67 Å", "nearest_O_when_it_is_on_its_lattice_site": "9 at 2.48 to 2.75 Å"}, "size_correction_in_the_barrier_eV": 0.21, "by_the_learned_potential_alone": {"barrier_eV": 1.82, "energies_along_the_limiting_hop_without_size_correction_eV": [0.0, 0.35, 1.11, 1.55, 1.64, 1.55, 1.09, 0.35, 0.0], "limiting_hop_bows_by_Å": 0.7}}, "ground_state": {"method": "r²SCAN", "program": "dft", "energy_above_hull_meV_per_atom": 0, "magnetic_order": "none"}, "notes_on_the_results": {"notes": ["For the vacancy, DFT's energy is that of a structure which the potential relaxed and DFT didn't, since DFT's forces on it were already small.", "On the potential's vacancy and saddle, r²SCAN found forces of 0.08 eV/Å (rms). Relaxing the saddle in r²SCAN moved atoms by up to 0.04 Å. That took 1 step for the saddle.", "Joining hops into one network in all three directions takes 4.40 eV, by a calculation that rests partly on structures which only the potential relaxed.", "In the supercell the potential has 1.79 eV for the saddle that limits its own easiest path, and on the same structures, with no atom moved, a second potential, PET-OMat, has 1.71 eV.", "The search follows a limited number of forms and hops, and can miss a lower path. Of 5 candidate hops, 3 were followed to a saddle.", "The remaining notes are on the crystal's structure and ground state.", "Learned potentials relaxed some other structures of this formula and put them higher, and DFT didn't calculate them, so one may still be lower."]}, "run_times": {"this_property": ["The learned potential PET-MAD, relaxations and nudged elastic bands for a vacancy's hops (62 atoms, at least 3 paths, minima and saddles relaxed again with 251 atoms): 2.0 min on 16 vCPUs (Intel Xeon).", "The learned potential PET-MAD, finite-difference Hessian to precondition DFT's steps, 3 runs (62 atoms): 53 to 65 s each on 4 vCPUs (AMD EPYC), summing to 3.0 min.", "r²SCAN single point, 5 runs (62 atoms, 1 k-point, charged cell): 15 to 24 s each on 4 vCPUs (AMD EPYC), summing to 97 s.", "Together these used 51 vCPU-minutes."]}}